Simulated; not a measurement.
{"subject": "Diffusion of one Fe adatom at a B step (with a triangular microfacet) of Pd(111)", "series": ["Adatoms at a B step (with a triangular microfacet) of Pd(111), in which the adatom changes", "Fe adatoms at a B step (with a triangular microfacet) of metals' close-packed faces, in which the substrate's metal changes"], "substrate": "The cell has Pd₉₆ and one adatom, in 10.96 × 12.85 Å at 90°, and is 24.9 Å high. It was cut from the fcc crystal (a = 3.875 Å in PBEsol), with close-packed rows along x, and its lowest 48 atoms are held. The slab is the vicinal (3 3 2) face, whose straight steps have no kinks and lie only five or six rows apart. The clean slab was relaxed in each semilocal method, also from one random shake, which found nothing lower by over 0.02 eV. No other reconstruction was tried, whatever the real face does.", "method": {"PBEsol": "Plane-wave PAW in the DFT code, with a cutoff of 420 eV (the middle of a smooth one), 3 × 3 k-points centred on Γ, Gaussian smearing of 0.15 eV extrapolated to zero, and a dipole correction. Spin is collinear, with a free moment. Each site and saddle is converged to 0.03 eV/Å on DFT's own forces, and each saddle's DFT curvature along its path is negative or nearly zero, unless a doubt says otherwise. Forces had an SCF tolerance of 1e-6 eV an atom, which is looser than the default. Each energy had the default, and the program's search for lower electronic states. In a magnetic slab that search keeps the order of the slab's moments.", "r²SCAN+rVV10": "Converged in the same way at its own lattice constant (+0.4%), with a cutoff of 510 eV. Its points began at PBEsol's, and it had no search of its own for other sites or paths.", "RPBE": "Converged in the same way at its own lattice constant (+2.7%), with a cutoff of 420 eV. Its points began at PBEsol's, and it had no search of its own for other sites or paths.", "search": "The learned potential PET-OMat-S v1.0.0, corrected to this case's 31 PBEsol points, proposed the structures. From 19 unlike places it found 7 sites and traced 4 paths between sites, and 3 exchanges with one surface atom, of which DFT followed the lowest if it came within about 0.6 eV of the hops. Every energy here is DFT's, but which sites a saddle joins, and the stability of each point in other directions, rest on that corrected potential.", "left_out": "The energies have no zero-point or thermal part, and no spin–orbit coupling. The cell is neutral, and the surface has no defects but those named."}, "known_errors": ["Against 5 measured barriers along steps, r²SCAN+rVV10's median error is 35% (0.27 eV), and against 10 measured Ehrlich–Schwoebel barriers it is 0.15 eV (120% of their mean size), with 0.68 eV the worst. PBEsol's are 39% and 136%, and RPBE's 30% and 98%. Always guessing the median measured value would err by 18% and 0.05 eV (44%), so both miss our marks. It was noticed afterwards that one measured descent probably counts from a trap at the step's brink. Counted so, r²SCAN+rVV10's median error falls to 0.10 eV (85%), which still misses. Real steps have kinks, at which descent can be easier. On flat faces, mostly of metals, r²SCAN+rVV10's barriers have a median error of 26% against 87 measurements, which misses our mark of 20%.", "Against 26 measured adsorption energies of metal atoms, nearly all on metals, r²SCAN+rVV10's median error is 26% (0.53 eV; always guessing the measured median gives 15%), and it binds too strongly in 21. That misses our mark of 10%.", "A harder search from other starts, begun on another potential, was made for 7 random cases of this sort (1 slower one had not ended, and may do worse). It changed none of 27 barriers by over 0.03 eV, and 1 more had a value in only one of the searches. Rearranged structures are only met by chance, and it met one over 0.1 eV below the usual search's lowest in none of those cases.", "In 4 random cases at steps, one more layer with a finer k-mesh and more vacuum changed barriers by a mean of 0.02 eV (4% of their mean size) and at most 0.05 eV, and adsorption energies by a mean of 0.01 eV (1% or less of their mean size) and at most 0.01 eV. It changed one case's Ehrlich–Schwoebel barriers by more, from +0.09 to -0.06 eV by a hop, and from -0.07 to -0.16 by exchange. Wider terraces weren't tried. "], "meanings": "An adsorption energy is from the clean slab and the free atom, and is negative where the atom binds. The terrace's hop runs along the step, between the first and second rows behind the edge's own. A barrier for descending counts from the lowest site at the brink, or from the terrace's if the brink has none. An Ehrlich–Schwoebel barrier is the descent's saddle less that of the terrace's hop. In an exchange the adatom takes the place of an atom of the edge, and pushes it out to the step's foot. Exchange on the terrace and along the foot isn't covered, though on some (100) faces it is the terrace's easier move.", "doubts": ["Some of these results are doubtful; see the notes after them."], "energies_eV": {"barrier for hopping on the terrace": {"PBEsol": 0.149, "r²SCAN+rVV10": 0.13, "RPBE": 0.12}, "barrier for hopping along the step's foot": {"PBEsol": 0.363, "r²SCAN+rVV10": 0.426, "RPBE": 0.318}, "barrier for descending by a hop": {"PBEsol": 0.821, "r²SCAN+rVV10": 0.822, "RPBE": 0.707}, "Ehrlich–Schwoebel barrier, by a hop": {"PBEsol": 0.714, "r²SCAN+rVV10": 0.753, "RPBE": 0.619}, "barrier for descending by exchange": {"PBEsol": 0.108, "r²SCAN+rVV10": 0.078, "RPBE": 0.068}, "Ehrlich–Schwoebel barrier, by exchange": {"PBEsol": 0.001, "r²SCAN+rVV10": 0.009, "RPBE": -0.021}, "energy at the step's foot, from the terrace": {"PBEsol": -0.906, "r²SCAN+rVV10": -0.973, "RPBE": -0.774}, "adsorption energy at the step's foot": {"PBEsol": -5.429, "r²SCAN+rVV10": -5.07, "RPBE": -4.179}, "adsorption energy in the rearranged structure": {"PBEsol": -5.563}}, "agreement_between_methods": ["The barrier for hopping along the step's foot spans 0.108 eV among these 3 methods, or 29% of their mean size.", "The adsorption energy at the step's foot spans 1.250 eV among these 3 methods, or 26% of their mean size.", "Of descent by a hop and descent by exchange, descent by exchange is lower in PBEsol, r²SCAN+rVV10 and RPBE."], "rates_per_second": {"about": "At 25, 100, 250 and 400 °C, for crossing one copy of that saddle from the site that its barrier counts from, by transition-state theory with no tunnelling or recrossing. Every method takes PBEsol's prefactors, which treat the adatom alone, on a held slab, as a quantum harmonic oscillator. The prefactors haven't been checked against measurements, and an error of 0.1 eV in a barrier changes a rate 49-fold at 25 °C and 5.6-fold at 400 °C.", "hopping on the terrace": {"prefactor": "3.2e12, 3.2e12, 3.1e12, 3.1e12 (from vibrations of 4.1, 4.3 and 7.2 THz at the site, and 5.7 and 7.2 THz across the saddle)", "note": "The barrier is under 3 kT from 250 °C in r²SCAN+rVV10 and RPBE, and from 400 °C in PBEsol. The motion is then no longer by separate hops, and the rate is only a scale.", "PBEsol": "9.6e9, 3.1e10, 1.2e11, 2.4e11", "r²SCAN+rVV10": "2.0e10, 5.5e10, 1.8e11, 3.3e11", "RPBE": "3.0e10, 7.6e10, 2.2e11, 4.0e11", "fastest_over_slowest": "3.1, 2.5, 1.9, 1.6"}, "hopping along the step's foot": {"prefactor": "2.3e12, 2.4e12, 2.4e12, 2.4e12 (from vibrations of 3.2, 4.9 and 6.4 THz at the site, and 5.9 and 7.2 THz across the saddle)", "PBEsol": "1.7e6, 2.9e7, 7.5e8, 4.5e9", "r²SCAN+rVV10": "1.5e5, 4.1e6, 1.9e8, 1.5e9", "RPBE": "9.9e6, 1.2e8, 2.0e9, 9.8e9", "fastest_over_slowest": "67, 29, 11, 6.4"}, "descending by a hop": {"prefactor": "3.2e12, 3.2e12, 3.2e12, 3.2e12 (from vibrations of 4.1, 4.4 and 7.1 THz at the site, and 5.8 and 6.9 THz across the saddle)", "PBEsol": "4.3e-2, 2.6e1, 3.9e4, 2.3e6", "r²SCAN+rVV10": "4.1e-2, 2.5e1, 3.9e4, 2.2e6", "RPBE": "3.6e0, 9.1e2, 4.9e5, 1.6e7", "fastest_over_slowest": "88, 36, 13, 7.3"}, "descending by exchange": {"prefactor": "3.2e12, 3.2e12, 3.1e12, 3.1e12 (assumed to be that for hopping on the terrace, so these rates may be tenfold off or more)", "note": "The barrier is under 3 kT from 25 °C in RPBE, and from 100 °C in r²SCAN+rVV10, and from 250 °C in PBEsol. The motion is then no longer by separate hops, and the rate is only a scale.", "PBEsol": "4.7e10, 1.1e11, 2.9e11, 4.9e11", "r²SCAN+rVV10": "1.5e11, 2.8e11, 5.6e11, 8.2e11", "RPBE": "2.2e11, 3.8e11, 7.0e11, 9.7e11", "fastest_over_slowest": "4.7, 3.5, 2.4, 2"}}, "sites_and_saddles_in_PBEsol": {"terrace site": {"nearest_neighbours_A": "2 Pd at 2.33, 1 Pd at 2.34", "distance_beyond_the_edge's_row_A": -3.88, "height_over_the_edge's_row_A": 1.76, "most_displaced_atom_of_the_slab": "Pd, by 0.11 Å", "adatom's_Bader_charge_e": 0.6, "adatom's_Hirshfeld_moment_muB": 3.58, "cell's_moment_muB": 10.52, "change_in_the_work_function_eV": -0.41, "atoms_around_the_adatom_A": "Fe 0.00 0.00 0.00; Pd 1.45 -0.50 -1.76; Pd -1.45 -0.50 -1.76; Pd 0.00 1.92 -1.33; Pd 0.00 -2.77 -2.14; Pd 2.75 1.84 -1.36; Pd -2.75 1.84 -1.36; Pd 0.00 0.72 -3.81"}, "saddle on the terrace": {"energy_over_the_terrace_site_eV": 0.149, "nearest_neighbours_A": "2 Pd at 2.28, 1 Pd at 2.68", "distance_beyond_the_edge's_row_A": -3.41, "height_over_the_edge's_row_A": 1.72, "most_displaced_atom_of_the_slab": "Pd, by 0.22 Å", "adatom's_Bader_charge_e": 0.6, "adatom's_Hirshfeld_moment_muB": 3.57, "cell's_moment_muB": 9.15, "change_in_the_work_function_eV": -0.4, "adatom's_rough_share_of_the_motion_along_the_path": 0.91, "atoms_around_the_adatom_A": "Fe 0.00 0.00 0.00; Pd 0.83 1.55 -1.44; Pd -0.74 -1.05 -1.89; Pd -1.94 1.32 -1.29; Pd 2.02 -0.90 -1.68; Pd 0.71 0.27 -3.86; Pd -0.64 3.73 -1.09; Pd -3.42 -0.94 -1.80; Pd 0.71 -3.26 -2.21; Pd 3.50 1.40 -1.41"}, "site at the brink": {"energy_over_the_terrace_site_eV": 0.041, "nearest_neighbours_A": "2 Pd at 2.33, 1 Pd at 2.35", "distance_beyond_the_edge's_row_A": -1.49, "height_over_the_edge's_row_A": 1.7, "most_displaced_atom_of_the_slab": "Pd, by 0.17 Å", "adatom's_Bader_charge_e": 0.58, "adatom's_Hirshfeld_moment_muB": 3.58, "cell's_moment_muB": 9.81, "change_in_the_work_function_eV": -0.4, "atoms_around_the_adatom_A": "Fe 0.00 0.00 0.00; Pd 1.45 -0.55 -1.74; Pd -1.45 -0.55 -1.74; Pd 0.00 1.92 -1.35; Pd 0.00 -2.82 -2.11; Pd 2.74 1.79 -1.39; Pd -2.75 1.79 -1.39; Pd 0.00 0.73 -3.78"}, "saddle of the descent by a hop": {"energy_over_the_terrace_site_eV": 0.863, "nearest_neighbours_A": "2 Pd at 2.26", "distance_beyond_the_edge's_row_A": 0.9, "height_over_the_edge's_row_A": 1.49, "most_displaced_atom_of_the_slab": "Pd, by 0.14 Å", "adatom's_Bader_charge_e": 0.52, "adatom's_Hirshfeld_moment_muB": 3.7, "cell's_moment_muB": 10.49, "change_in_the_work_function_eV": -0.4, "adatom's_rough_share_of_the_motion_along_the_path": 0.96, "atoms_around_the_adatom_A": "Fe 0.00 0.00 0.00; Pd -1.50 -0.60 -1.58; Pd 1.50 -0.60 -1.58; Pd 0.00 -2.85 -1.91; Pd 0.00 0.73 -3.43; Pd -2.76 -2.92 -1.94; Pd 2.76 -2.92 -1.94; Pd -4.15 -0.61 -1.60; Pd 4.15 -0.61 -1.60"}, "saddle of the descent by exchange": {"energy_over_the_terrace_site_eV": 0.149, "nearest_neighbours_A": "1 Pd at 2.27, 1 Pd at 2.33, 1 Pd at 2.34", "distance_beyond_the_edge's_row_A": -1.01, "height_over_the_edge's_row_A": 1.37, "most_displaced_atom_of_the_slab": "Pd, by 0.79 Å", "adatom's_Bader_charge_e": 0.6, "adatom's_Hirshfeld_moment_muB": 3.54, "cell's_moment_muB": 9.51, "change_in_the_work_function_eV": -0.28, "adatom's_rough_share_of_the_motion_along_the_path": 0.37, "atoms_around_the_adatom_A": "Fe 0.00 0.00 0.00; Pd -0.03 2.01 -1.06; Pd 1.41 -1.10 -1.50; Pd -1.45 -1.09 -1.49; Pd 2.64 1.25 -1.13; Pd -2.70 1.26 -1.14; Pd -0.02 0.26 -3.41; Pd -0.02 -3.37 -1.89"}, "site at the step's foot": {"energy_over_the_terrace_site_eV": -0.906, "nearest_neighbours_A": "1 Pd at 2.39, 2 Pd at 2.49, 2 Pd at 2.53", "distance_beyond_the_edge's_row_A": 2.26, "height_over_the_edge's_row_A": -0.24, "most_displaced_atom_of_the_slab": "Pd, by 0.17 Å", "adatom's_Bader_charge_e": 0.64, "adatom's_Hirshfeld_moment_muB": 3.51, "cell's_moment_muB": 10.82, "change_in_the_work_function_eV": -0.12, "atoms_around_the_adatom_A": "Fe 0.00 0.00 0.00; Pd 0.00 -0.96 -2.19; Pd 1.38 1.38 -1.55; Pd -1.38 1.38 -1.55; Pd 1.36 -2.13 -0.11; Pd -1.37 -2.13 -0.11; Pd 2.75 -0.89 -2.05; Pd -2.76 -0.89 -2.05; Pd 0.00 3.71 -1.24"}, "saddle along the step's foot": {"energy_over_the_terrace_site_eV": -0.542, "nearest_neighbours_A": "2 Pd at 2.32, 2 Pd at 2.48", "distance_beyond_the_edge's_row_A": 2.11, "height_over_the_edge's_row_A": -0.3, "most_displaced_atom_of_the_slab": "Pd, by 0.25 Å", "adatom's_Bader_charge_e": 0.65, "adatom's_Hirshfeld_moment_muB": 3.55, "cell's_moment_muB": 10.38, "change_in_the_work_function_eV": -0.14, "adatom's_rough_share_of_the_motion_along_the_path": 0.81, "atoms_around_the_adatom_A": "Fe 0.00 0.00 0.00; Pd 0.00 1.65 -1.63; Pd 0.00 -2.32 0.10; Pd 1.37 -0.79 -1.91; Pd -1.38 -0.79 -1.91; Pd 2.73 -2.14 -0.02; Pd -2.73 -2.14 -0.02; Pd 2.73 1.53 -1.54; Pd -2.74 1.53 -1.54; Pd 0.00 -3.18 -2.44; Pd 0.00 0.33 -4.06"}, "rearranged structure": {"energy_over_the_terrace_site_eV": -1.039, "nearest_neighbours_A": "1 Pd at 2.47, 1 Pd at 2.48, 1 Pd at 2.55, 2 Pd at 2.62, 1 Pd at 2.64, 1 Pd at 2.68, 1 Pd at 2.69", "distance_beyond_the_edge's_row_A": -0.0, "height_over_the_edge's_row_A": -0.16, "most_displaced_atom_of_the_slab": "Pd, by 2.47 Å, with its neighbours 1 Fe at 2.48, 1 Pd at 2.58, 1 Pd at 2.64, 1 Pd at 2.70, 1 Pd at 2.86 Å", "adatom's_Bader_charge_e": 0.67, "adatom's_Hirshfeld_moment_muB": 3.36, "cell's_moment_muB": 11.05, "change_in_the_work_function_eV": -0.1, "atoms_around_the_adatom_A": "Fe 0.00 0.00 0.00; Pd -0.02 -1.07 -2.23; Pd 1.07 2.17 0.55; Pd -1.36 1.34 -1.69; Pd 1.34 -2.25 -0.16; Pd 1.36 1.28 -1.85; Pd -1.36 -2.26 -0.15; Pd -2.67 0.01 0.19; Pd 2.69 0.04 0.19; Pd -2.75 -1.04 -2.23; Pd 2.74 -1.06 -2.24; Pd -0.04 3.67 -1.32"}}, "clean_surface": {"work_function_eV": {"PBEsol": 5.19, "r²SCAN+rVV10": 5.08, "RPBE": 4.87}, "largest_Hirshfeld_moment_of_an_atom_muB": {"PBEsol": 0.0, "r²SCAN+rVV10": 0.47, "RPBE": 0.37}}, "free_atom": {"moment_muB": {"PBEsol": 4.0, "r²SCAN+rVV10": 4.0, "RPBE": 4.0}}, "notes_on_the_results": {"doubts": ["The search met a structure in which the atom has gone beneath the surface, or displaced or reacted with its atoms, and which is 0.13 eV lower in PBEsol. So any barriers are those of a metastable adatom. In PBEsol that structure is the exchange's end.", "For the clean slab, the program warned in PBEsol that it couldn't rule out a lower magnetic state.", "The clean slab is magnetic in r²SCAN+rVV10 (up to 0.47 μB on an atom) and RPBE (up to 0.37 μB on an atom), but not in PBEsol. That magnetism may be an error of the functional, which its values then carry."]}, "run_times": ["r²SCAN+rVV10 relaxation of a bulk metal in the DFT code (1 atoms): 9 s on 8 vCPUs (AMD EPYC).", "r²SCAN+rVV10 relaxation of a clean slab (96 atoms): 2,330 s on 16 vCPUs (Intel Xeon).", "PBEsol relaxation of a bulk metal in the DFT code (1 atoms): 7 s on 8 vCPUs (AMD EPYC).", "PBEsol relaxation of a clean slab, 2 runs (96 atoms): 336 to 835 s each on 16 vCPUs (AMD EPYC, AMD EPYC 9755).", "search for sites and paths on the learned potential PET-OMat-S v1.0.0 (97 atoms): 137 s on 8 vCPUs (Intel Xeon).", "PBEsol single points that steer the search in the DFT code, 8 runs (97 atoms): 17 to 29 s each on one H100.", "search for sites and paths on the learned potential PET-OMat-S v1.0.0, corrected to the DFT points so far, 3 runs (97 atoms): 131 to 224 s each on 8 vCPUs (AMD EPYC, Intel Xeon).", "PBEsol points that settle a minimum, and its search for lower states, in the DFT code, 4 runs (97 atoms): 35 to 47 s each on one H100.", "PBEsol points that settle a saddle, and its search for lower states, in the DFT code, 4 runs (97 atoms): 39 to 45 s each on one H100.", "PBEsol single point of a clean slab, with the search for lower states, in the DFT code (96 atoms): 1,041 s on 16 vCPUs (AMD EPYC).", "PBEsol states of a free atom in the DFT code (1 atoms): 20 s on 8 vCPUs (AMD EPYC).", "PBEsol single points for the adatom's vibrations in the DFT code, 6 runs (97 atoms): 40 to 45 s each on one H100.", "r²SCAN+rVV10 single point of a clean slab, with the search for lower states, in the DFT code (96 atoms): 2,146 s on 16 vCPUs (AMD EPYC 9755).", "r²SCAN+rVV10 states of a free atom in the DFT code (1 atoms): 74 s on 8 vCPUs (AMD EPYC).", "r²SCAN+rVV10 points that settle a minimum, and its search for lower states, in the DFT code, 3 runs (97 atoms): 53 to 66 s each on one H100.", "r²SCAN+rVV10 points that settle a saddle, and its search for lower states, in the DFT code, 4 runs (97 atoms): 67 to 83 s each on one H100.", "RPBE relaxation of a bulk metal in the DFT code (1 atoms): 12 s on 8 vCPUs (AMD EPYC).", "RPBE relaxation of a clean slab, 2 runs (96 atoms): 258 to 980 s each on 16 vCPUs (AMD EPYC 9755).", "RPBE single point of a clean slab, with the search for lower states, in the DFT code (96 atoms): 571 s on 16 vCPUs (AMD EPYC).", "RPBE states of a free atom in the DFT code (1 atoms): 76 s on 8 vCPUs (AMD EPYC).", "RPBE points that settle a minimum, and its search for lower states, in the DFT code, 3 runs (97 atoms): 37 to 45 s each on one H100.", "RPBE points that settle a saddle, and its search for lower states, in the DFT code, 4 runs (97 atoms): 44 to 58 s each on one H100."]}